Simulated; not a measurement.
{"formula": "Sr3Ga2Al4", "space_group": "P-6m2", "property": "orbital make-up of the electronic states", "method": {"name": "r²SCAN, with Löwdin's projections of the states", "program": "our DFT code", "known_error": "In our tests on 61 crystals, our DFT code and VASP agreed within 0.05 eV on a centre and 1 point on a share nine times in ten, but another choice of orbitals often changes a share by 10 to 60% of itself, and typically moves a centre by 0.1 eV, or by 0.3 for an early metal's d and 0.7 for a metal's p."}, "notes": ["Our DFT code projects the states on free atoms' orbitals, made orthogonal by Löwdin's method, and our own script averages over energy, so counts and shares are approximate.", "A shell's centre is the mean energy of the middle 80% of its filled states, over all its element's atoms, and its marks are the means around their 10% and 90% points. Its count includes its share of the bonds, so a formally empty shell has one too.", "Energies are from the Fermi level, and states are counted down to −17 eV. A shell may have gaps between its marks, so its centre is a mean and needn't be a level. Weight in a distant band can pull a mark far out, and the centre too.", "Densities of states are of both spins, and are converged to about 5%, except beside narrow peaks and in dips. Those at the Fermi level are averaged over about 0.1 eV, so beside a steep edge they take in its tail.", "The rest of the states lies in shells that aren't named, such as most elements' outer s, or in no orbital, as between the atoms. Most metals' empty p shells aren't projected on, so their neighbours' counts and shares take in part of that weight.", "The empty d shell of Sr is projected on for the shares, and not for the counts.", "The d shell of Sr is wide enough to take in part of the neighbours' states, so its weight at the Fermi level can be too high."], "caution": "The crystal's structure or ground state is in some doubt; see the notes after the results.", "structure": {"cell": {"a": 4.459, "c": 28.496}, "sites": [["Sr", "2g", 0, 0, 0.0812], ["Sr", "2g", 0, 0, 0.2501], ["Sr", "2g", 0, 0, 0.4156], ["Ga", "1c", "1/3", "2/3", 0], ["Ga", "1e", "2/3", "1/3", 0], ["Ga", "2h", "1/3", "2/3", 0.3329], ["Al", "1d", "1/3", "2/3", 0.5], ["Al", "1f", "2/3", "1/3", 0.5], ["Al", "2h", "1/3", "2/3", 0.1655], ["Al", "2i", "2/3", "1/3", 0.1659], ["Al", "2i", "2/3", "1/3", 0.3328]], "relaxed_in": "r²SCAN", "starting_structure": "a calculated one from the Alexandria database"}, "values": {"filled_shells": {"Ga 4s": {"electrons_per_atom": 1.2, "centre_eV": -6.44, "lower_mark_eV": -8.2, "upper_mark_eV": -3.0}, "Ga 4p": {"electrons_per_atom": 2.7, "centre_eV": -2.04, "lower_mark_eV": -5.7, "upper_mark_eV": -0.5}, "Al 3p": {"electrons_per_atom": 2.6, "centre_eV": -1.97, "lower_mark_eV": -5.6, "upper_mark_eV": -0.5}}, "states_at_the_fermi_level_per_eV_per_atom": 0.35, "mean_states_per_eV_per_atom_in_ranges_from_the_fermi_level": {"−1.5 to 0 eV": 0.62, "−0.3 to 0 eV": 0.24, "0 to 0.3 eV": 0.42, "0 to 1.5 eV": 0.38}, "shares_at_the_fermi_level_percent": {"Al 3p": 41, "Sr 4d": 33, "Ga 4p": 22, "the rest": 4}, "states_at_the_fermi_level_per_eV_per_atom_of_its_element": {"Sr 4d": 0.35, "Ga 4s": 0.003, "Ga 4p": 0.34, "Al 3p": 0.32}}, "ground_state": {"method": "r²SCAN", "program": "our DFT code", "energy_above_hull_meV_per_atom": 20, "magnetic_order": "ferrimagnetic", "kind_of_order_is_decided_in_this_method": false}, "notes_on_the_results": {"notes": ["Within 1.5 eV of the Fermi level the density of states, per eV and atom and averaged over about 0.1 eV, is highest (0.92) at −0.60 eV. It stays above half of that from −2.18 to −0.38 eV, which reaches beyond those 1.5 eV. Within 1.5 eV of the Fermi level it is lowest (0.21) at −0.25 eV.", "The remaining notes are on the crystal's structure and ground state.", "The crystal's relaxation began in space group P3m1 with 18 atoms in the primitive cell, and ended within 0.03 Å of the higher symmetry of space group P-6m2.", "The magnetic order is undecided, since the lowest states are too close to rank with confidence. DFT often gives a metal weak moments that the real one lacks, so this one's may not be real."]}, "run_times": {"this_property": ["Our DFT code, r²SCAN single point with density of states, 2 runs (18 atoms, 243 k-points, 867-point k-mesh for the density of states, spin-polarised): 1.9 to 2.0 min each on 16 vCPUs (AMD EPYC).", "Of these, the runs added for the analysis of the shells (methods run: r²SCAN) used 31 vCPU-minutes.", "Of these, the runs added for the analysis of the Fermi level (methods run: r²SCAN) used 31 vCPU-minutes.", "A calculation may also rest on runs that weren't added for it."]}}